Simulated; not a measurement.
{"formula": "La2ZnSnS5", "space_group": "Cmc2_1", "property": "electric field gradients and quadrupole couplings", "method": {"name": "r²SCAN", "program": "dft", "known_error": "In our tests on 74 crystals, 83 quadrupole couplings of various elements lay typically 10% from the measured ones, and within 25% four times in five, though small ones can be far off."}, "notes": ["The gradients are for atoms at rest. Vzz is the tensor's principal value of largest size. A coupling is the size of eQVzz/h, for the isotope's tabulated quadrupole moment Q (Stone, IAEA, INDC(NDS)-0833, 2021). A site's number counts its element's sites in the structure's order.", "Spin–orbit coupling is left out, which can move the gradients at and beside Sn. In our tests it moved some heavy elements' by next to nothing, and Bi's in Bi₂Se₃ by over half."], "structure": {"cell": {"a": 4.027, "b": 17.58, "c": 11.782}, "sites": [["La", "4a", 0, 0.1093, 0], ["La", "4a", 0, 0.1255, 0.38], ["Zn", "4a", 0, 0.4478, 0.2332], ["Sn", "4a", 0, 0.2056, 0.6729], ["S", "4a", 0, 0.0409, 0.6325], ["S", "4a", 0, 0.2869, 0.004], ["S", "4a", 0, 0.3255, 0.3396], ["S", "4a", 0, 0.3623, 0.6848], ["S", "4a", 0, 0.4937, 0.9102]], "relaxed_in": "r²SCAN", "starting_structure": "a calculated one from the Alexandria database"}, "values": {"sites": {"La1": {"Vzz_1e21_V_per_m2": 5.57, "asymmetry": 0.57, "Vzz_axis": "at 71° to its shortest bond (to S)", "isotope": "139La", "quadrupole_coupling_size_MHz": 27.7, "highest_NQR_line_MHz": 5.75}, "La2": {"Vzz_1e21_V_per_m2": -9.72, "asymmetry": 0.36, "Vzz_axis": "along a", "isotope": "139La", "quadrupole_coupling_size_MHz": 48.4, "highest_NQR_line_MHz": 10.2}, "Zn": {"Vzz_1e21_V_per_m2": 4.5, "asymmetry": 0.16, "isotope": "67Zn", "quadrupole_coupling_size_MHz": 13.3, "highest_NQR_line_MHz": 3.96}, "Sn": {"Vzz_1e21_V_per_m2": -1.84, "asymmetry": 0.12}, "S1": {"Vzz_1e21_V_per_m2": 4.25, "asymmetry": 0.49, "isotope": "33S", "quadrupole_coupling_size_MHz": 7.13, "highest_NQR_line_MHz": 3.7}, "S2": {"Vzz_1e21_V_per_m2": -3.94, "asymmetry": 0.05, "isotope": "33S", "quadrupole_coupling_size_MHz": 6.61, "highest_NQR_line_MHz": 3.31}, "S3": {"Vzz_1e21_V_per_m2": 2.7, "asymmetry": 0.06, "isotope": "33S", "quadrupole_coupling_size_MHz": 4.53, "highest_NQR_line_MHz": 2.27}, "S4": {"Vzz_1e21_V_per_m2": 1.12, "asymmetry": 0.34, "isotope": "33S", "quadrupole_coupling_size_MHz": 1.88, "highest_NQR_line_MHz": 0.96}, "S5": {"Vzz_1e21_V_per_m2": 1.46, "asymmetry": 0.12, "isotope": "33S", "quadrupole_coupling_size_MHz": 2.45, "highest_NQR_line_MHz": 1.23}}}, "ground_state": {"method": "r²SCAN", "program": "dft", "energy_above_hull_meV_per_atom": 83, "magnetic_order": "none"}, "notes_on_the_results": {"notes": ["The remaining notes are on the crystal's structure and ground state.", "At its size, the gap in r²SCAN is typically 20 to 40% too narrow, by our tests, and can be under half the real one."]}, "run_times": {"this_property": ["r²SCAN single point with electric field gradients (18 atoms, 120 k-points): 52 s on 4 vCPUs (AMD EPYC)."]}}